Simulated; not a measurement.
{"formula": "TiTe2", "space_group": "P6_3mc", "property": "electric field gradients and quadrupole couplings", "method": {"name": "r²SCAN+rVV10", "program": "dft", "known_error": "In our tests on 74 crystals, 83 quadrupole couplings of various elements lay typically 10% from the measured ones, and within 25% four times in five, though small ones can be far off."}, "notes": ["The gradients are for atoms at rest. Vzz is the tensor's principal value of largest size. A coupling is the size of eQVzz/h, for the isotope's tabulated quadrupole moment Q (Stone, IAEA, INDC(NDS)-0833, 2021). A site's number counts its element's sites in the structure's order.", "Spin–orbit coupling is left out, which can move the gradients at and beside Te. In our tests it moved some heavy elements' by next to nothing, and Bi's in Bi₂Se₃ by over half."], "caution": "Some of these results are doubtful; see the notes after them.", "structure": {"cell": {"a": 3.771, "c": 13.559}, "sites": [["Ti", "2b", "1/3", "2/3", 0], ["Te", "2a", 0, 0, 0.1264], ["Te", "2b", "1/3", "2/3", 0.3745]], "relaxed_in": "r²SCAN+rVV10", "starting_structure": "a calculated one from the Open Quantum Materials Database"}, "values": {"sites": {"Ti": {"Vzz_1e21_V_per_m2": -2.95, "asymmetry": 0.0, "Vzz_axis": "along c", "isotope": "49Ti", "quadrupole_coupling_size_MHz": 17.6, "highest_NQR_line_MHz": 3.78}, "Te1": {"Vzz_1e21_V_per_m2": -11.1, "asymmetry": 0.0}, "Te2": {"Vzz_1e21_V_per_m2": -11.1, "asymmetry": 0.0}}}, "ground_state": {"method": "r²SCAN+rVV10", "program": "dft", "energy_above_hull_meV_per_atom": 7, "magnetic_order": "none"}, "notes_on_the_results": {"notes": ["At Te1 and Te2, a coarser mesh of k-points may change the gradient by up to a quarter, or by 0.04 × 10²¹ V/m² where it is small.", "The remaining notes are on the crystal's structure and ground state.", "The crystal lies 7 meV per atom above another structure of this formula, in space group P-3m1."]}, "run_times": {"this_property": ["r²SCAN+rVV10 single point with electric field gradients (6 atoms, 2,904 k-points): 13 s on 16 vCPUs (AMD EPYC).", "r²SCAN+rVV10 single point with electric field gradients (6 atoms, 1,445 k-points): 38 s on 4 vCPUs (AMD EPYC).", "Together these used 6.0 vCPU-minutes."]}}